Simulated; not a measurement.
{"formula": "Ca2V2O7(O2)", "space_group": "C2/c", "property": "effective masses", "method": {"name": "r²SCAN without spin–orbit coupling or phonons, as the bare bands' conductivity masses, averaged over each edge's carriers at 300 K", "program": "The DFT code and BoltzTraP2 26.3.1", "known_error": "We have no test on magnets or on bands as narrow as its electrons' and holes', whose masses depend strongly on the functional, and whose real carriers often hop as small polarons."}, "notes": ["A carrier's mass is the harmonic mean over directions.", "The distance to the next band is the least at one k-point, among the states within 0.1 eV of the edge.", "The moments are held in their order, which a real crystal may have lost at 300 K. Another order, even of nearly the same energy, can halve or double a heavy mass.", "Values are capped at 50 mₑ. A heavier mass is only rough, and the interpolation's noise can make it far too light.", "Coordinates of k are in the reciprocal axes of the conventional cell.", "The remaining notes are on the crystal's structure and ground state.", "Where the moments lie on non-metals, the gap in r²SCAN can be far narrower than a hybrid functional's.", "r²SCAN can choose the wrong magnetic order, or give one to a crystal that really has none."], "caution": "The crystal's structure or ground state is in some doubt; see the notes after the results.", "structure": {"cell": {"a": 15.507, "b": 6.539, "c": 8.465, "beta": 114.43}, "sites": [["Ca", "8f", 0.2262, 0.0899, 0.298], ["V", "8f", 0.1206, 0.3845, 0.8524], ["O", "4e", 0, 0.5373, 0.25], ["O", "8f", 0.0368, 0.0988, 0.314], ["O", "8f", 0.1459, 0.2813, 0.0459], ["O", "8f", 0.1484, 0.2214, 0.7256], ["O", "8f", 0.2002, 0.4194, 0.3922]], "relaxed_in": "r²SCAN", "starting_structure": "a calculated one from the Alexandria database"}, "values": {"electron_mass_mₑ": "over 50", "electron_masses_by_direction_mₑ": {"at 3° from a": "over 50", "along b": "over 50", "at 3° from the normal to the ab plane": "over 50"}, "electron_density_of_states_mass_mₑ": 22, "effective_density_of_conduction_states_at_300_K_per_cm3": 2.5e+21, "conduction_bottom_at": "Γ", "distance_to_the_next_conduction_band_of_its_spin_eV": 0.15, "hole_mass_mₑ": 5.6, "hole_masses_by_direction_mₑ": {"at 16° from the normal to the bc plane": 2.1, "along b": 27, "at 16° from c": 28}, "hole_density_of_states_mass_mₑ": 9.4, "effective_density_of_valence_states_at_300_K_per_cm3": 7.3e+20, "valence_top_at": "zone-boundary point k = (1, 0, 0)", "distance_to_the_next_valence_band_of_its_spin_eV": 0.01}, "ground_state": {"method": "r²SCAN", "program": "dft", "energy_above_hull_meV_per_atom": 33, "magnetic_order": "antiferromagnetic", "kind_of_order_is_decided_in_this_method": false}, "notes_on_the_results": {"notes": ["Electrons, whose edge lies at Γ: 91 mₑ at 3° from a, 170 along b and 920 at 3° from the normal to the ab plane, with a harmonic mean of 170. Their density-of-states mass, with all bands and valleys, is 21.8 mₑ. At the edge's own wavevector, the next band of its spin lies 0.18 eV higher. Among the states within 0.1 eV of the edge, that vertical distance falls to about 0.15 eV.", "The remaining notes are on the crystal's structure and ground state.", "The magnetic order is undecided, since the lowest states are too close to rank with confidence.", "The gap depends on the order: in r²SCAN and on the same k-points, another state, with a net moment of 2.0 μB per formula unit, has a gap that is 0.05 eV narrower."]}, "run_times": {"this_property": ["r²SCAN single point with band energies, 5 runs (26 atoms, 120 k-points, spin-polarised): from 61 s (bands at 40 k-points) to 2.8 min (bands at 320 k-points) on 16 vCPUs (AMD EPYC), summing to 10 min.", "BoltzTraP2, band interpolation and Boltzmann transport (26 atoms, 20 bands, 554 irreducible k-points): 8 s on 4 vCPUs (Intel Xeon).", "Together these used 2.8 vCPU-hours."]}}